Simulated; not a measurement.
{"formula": "K2ScIO6", "space_group": "R-3m", "property": "electric field gradients and quadrupole couplings", "method": {"name": "r²SCAN", "program": "dft", "known_error": "In our tests on 74 crystals, 83 quadrupole couplings of various elements lay typically 10% from the measured ones, and within 25% four times in five, though small ones can be far off."}, "notes": ["The gradients are for atoms at rest. Vzz is the tensor's principal value of largest size. A coupling is the size of eQVzz/h, for the isotope's tabulated quadrupole moment Q (Stone, IAEA, INDC(NDS)-0833, 2021). A site's number counts its element's sites in the structure's order.", "Spin–orbit coupling is left out, which can move the gradients at and beside I. In our tests it moved some heavy elements' by next to nothing, and Bi's in Bi₂Se₃ by over half.", "The remaining notes are on the crystal's structure and ground state.", "The gap in r²SCAN is typically 20 to 30% too narrow, by our tests."], "caution": "The crystal's structure or ground state is in some doubt; see the notes after the results.", "values": {"sites": {"K1": {"Vzz_1e21_V_per_m2": 0.6, "asymmetry": 0.0, "isotope": "39K", "quadrupole_coupling_size_MHz": 0.876, "highest_NQR_line_MHz": 0.438}, "K2": {"Vzz_1e21_V_per_m2": -0.2, "asymmetry": 0.0, "isotope": "39K", "quadrupole_coupling_size_MHz": 0.292, "highest_NQR_line_MHz": 0.146}, "Sc": {"Vzz_1e21_V_per_m2": 0.066, "asymmetry": 0.0, "isotope": "45Sc", "quadrupole_coupling_size_MHz": 0.35, "highest_NQR_line_MHz": 0.075}, "I1": {"Vzz_1e21_V_per_m2": 1.34, "asymmetry": 0.0, "Vzz_axis": "along c", "isotope": "127I", "quadrupole_coupling_size_MHz": 22.2, "highest_NQR_line_MHz": 6.67}, "I2": {"Vzz_1e21_V_per_m2": -2.56, "asymmetry": 0.0, "Vzz_axis": "along c", "isotope": "127I", "quadrupole_coupling_size_MHz": 42.5, "highest_NQR_line_MHz": 12.8}, "O1": {"Vzz_1e21_V_per_m2": 13.2, "asymmetry": 0.32, "isotope": "17O", "quadrupole_coupling_size_MHz": 8.17, "highest_NQR_line_MHz": 2.4}, "O2": {"Vzz_1e21_V_per_m2": 14.5, "asymmetry": 0.02, "isotope": "17O", "quadrupole_coupling_size_MHz": 9.0, "highest_NQR_line_MHz": 2.7}}}, "structure": {"cell": {"a": 5.845, "c": 28.657}, "sites": [["K", "6c", 0, 0, 0.1323], ["K", "6c", 0, 0, 0.2733], ["Sc", "6c", 0, 0, 0.4022], ["I", "3a", 0, 0, 0], ["I", "3b", 0, 0, 0.5], ["O", "18h", 0.1455, 0.8545, 0.4592], ["O", "18h", 0.1522, 0.8478, 0.0374]], "relaxed_in": "r²SCAN", "starting_structure": "a calculated one from the Alexandria database"}, "ground_state": {"method": "r²SCAN", "program": "dft", "energy_above_hull_meV_per_atom": 30, "magnetic_order": "none"}, "notes_on_the_results": {"notes": ["By Löwdin's projections, I1's p orbital along the axis of Vzz holds 0.82 electrons, and the two across it 0.82 each on average; I2's p orbital along the axis of Vzz holds 0.83 electrons, and the two across it 0.85 each on average. These counts move charge from anions to cations, so they compare only between sites with like neighbours, and to about 0.03 electron. In our tests an imbalance of under 0.2 electron followed the gradient poorly.", "The remaining notes are on the crystal's structure and ground state.", "The crystal lies 30 meV per atom above another structure of this formula, one from our own calculations in space group Fm-3m."]}, "run_times": {"this_property": ["r²SCAN single point with electric field gradients (20 atoms, 196 k-points): 23 s on 4 vCPUs (Intel Xeon).", "r²SCAN single point (20 atoms, 196 k-points): 12 s on 4 vCPUs (AMD EPYC).", "Together these used 2.3 vCPU-minutes."]}}